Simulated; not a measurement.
{"compound": "Bi2Ni(hfac)8", "formula": "C40H8Bi2F48NiO16", "g_per_mol": 2133.1, "ligands_with_charges_guessed_from_their_bond_lengths": {"hfac": "FC(F)(F)C(=O)C=C([O-])C(F)(F)F, bound 6 by 2 O, 2 by 2 O to 2 metal atoms"}, "crystal": "The start is a measured structure (at 173 K, Evgeny V. Dikarev et al., 2005, doi:10.1021/ja051265m; COD 4111662). Some of its sites were disordered, and only one of each was kept. As it's used here, it's in P-1 and is made of molecules, with 1 C40H8Bi2F48NiO16 in a primitive cell.", "method": "Plane-wave PAW DFT in VASP 6.6.1, at 520 eV, without spin–orbit coupling. rev-vdW-DF2 relaxed the crystal, with its cell and in its starting symmetry unless a mode at Γ proved clearly unstable, and the free molecule. r²SCAN-D4, r²SCAN+rVV10 and, in all but the dearest crystals, PBE0-D4 are single points on those structures. The compound is taken to stay this crystal and to evaporate whole: melting, other crystal forms, the loss of a ligand and decomposition weren't calculated, so a value doesn't show that it can be sublimed. Each molecule is in a cube that keeps it over 9 Å from its images, with a dipole correction. The crystal's k-mesh is 2×2×1 for its energies, in a primitive cell of 8.7×11.6×16.4 Å, and repeats over at least 10.5 Å for its relaxation. PBE0's exact exchange is cut off at 7 Å in both phases. No larger or smaller molecule was tried in the vapour. Its vibrations weren't calculated, so it has no vapour pressure, and the crystal's stability is untested.", "known_errors": ["In a check against measurements, rev-vdW-DF2 met our marks for enthalpies and temperatures, but missed our mark for changes between like compounds. They're mostly halides, carbonyls, cyclopentadienyls and β-diketonates, with no amide or alkoxide. Some vibrations, single points and gases' shapes were redone after its first scores.", "On 69 measured crystals the enthalpy's mean error was 13% in rev-vdW-DF2, 13% in r²SCAN-D4, 19% in r²SCAN+rVV10 and 11% in PBE0-D4, with biases of +8%, +3%, +17% and +3%. Part of that is the measurements', as two of one compound differ by 13% on average, in the 39 that have several. In rev-vdW-DF2 the change between 92 like pairs was off by 14 kJ/mol (81% of its mean size), with the right sign in 40 of the 53 changes of 10 kJ/mol or more.", "On 29, the kelvins at which a measured pressure is reached were off by 8%, 12%, 8% and 12%, in that order of methods, and the pressures by a mean 1.0, 1.6, 1.0 and 1.7 powers of ten. For the 16 metal-organics, hypothetical packings included, log10 of the calculated pressure over the measured one averaged +1.2, +1.9, +0.1 and +2.4, and 9 M(acac)3's entropies of sublimation were 12 to 20% too high, which r²SCAN+rVV10's high enthalpies offset.", "Hypothetical packings were off by 24% in 25 enthalpies and 15% in 6 temperatures, in rev-vdW-DF2. The worst temperature, ZrBr4's, was off by -44%.", "A second DFT program, our DFT code, repeated 44 early crystals' static energies on the same structures. It differed by a mean 1.5% in r²SCAN+rVV10, but was always lower in rev-vdW-DF2: by 4 to 7% for compounds with carbon, and by up to 18% for halides.", "In small crystals, 680 eV (six tested) or finer grids (five) moved the static energies by 0.6% at most. Another 3 Å on the least vacuum and the mesh's least repeat (eleven) moved them by up to 0.3%, or 2% in SbI3. A larger cell for the vibrations moved six crystals' entropies by up to 1.6%, and their lowest optical modes by up to 7%, but in 39 whose first cell had forces of over 0.04 eV/Å it moved the entropy by up to 6%, and in 17 of those a low mode by 10 to 58%. ", "For a random 30 early molecules of over 35 atoms, a longer search of the gas's shapes, from another seed, gained at most 0.6 kJ/mol (0.3% of the static energy). "], "spin": {"net_unpaired_electrons": "2", "about": "The lowest that was found in r²SCAN, for the molecule in its starting shape. It's held in both phases, with the crystal's molecules parallel. The others may differ in a metal's own spin, and so needn't be a ladder of couplings.", "others_in_kJ_per_mol_above_it": {"0": 126}}, "sublimation": [{"change": "Bi2Ni(hfac)8, crystal → Bi2Ni(hfac)8, gas", "static_energy_kJ_per_mol": {"rev-vdW-DF2": 203.1, "r²SCAN-D4": 205.7, "r²SCAN+rVV10": 266.1, "PBE0-D4": 177.7, "range": "88.4 kJ/mol, 41% of their mean size"}, "enthalpy_at_298_K_kJ_per_mol_guessed_as_2RT_less": {"rev-vdW-DF2": 198.1, "r²SCAN-D4": 200.8, "r²SCAN+rVV10": 261.1, "PBE0-D4": 172.7, "range": "88.4 kJ/mol, 42% of their mean size"}}], "parts_of_the_first_static_energy_kJ_per_mol": {"parting_the_rigid_molecules_in_rev-vdW-DF2": 226.6, "their_relaxing_in_the_gas_in_rev-vdW-DF2": -23.5, "the_D4_term_of_r²SCAN-D4": 142.5, "the_D4_term_of_PBE0-D4": 218.7}, "in_rev-vdW-DF2": {"mean_bonds_Å": {"measured": {"Ni–O": 2.044, "Bi–O": 2.353}, "relaxed_crystal": {"Ni–O": 2.039, "Bi–O": 2.39}, "gas": {"Ni–O": 2.03, "Bi–O": 2.383}}, "crystal": {"density_g_per_cm3": 2.415, "short_contacts_between_molecules_Å": {"F···C": 3.05, "F···F": 2.76, "F···H": 2.58, "Bi···F": 3.14}, "space_group": "P-1", "hall_symbol": "-P 1", "cell_Å_and_degrees": [8.748, 11.614, 16.423, 106.145, 93.748, 111.327], "fractional_sites": "Bi 0.9199 0.6205 0.7036; Ni 0.0000 0.5000 0.5000; F 0.2260 0.1883 0.5293; F 0.0251 0.0369 0.4238; F 0.2185 0.1979 0.3972; F 0.5049 0.1314 0.5113; F 0.6567 0.1388 0.6264; F 0.5815 0.3010 0.6297; F 0.7900 0.9065 0.9458; F 0.7044 0.9693 0.8434; F 0.9393 0.0980 0.9351; F 0.4178 0.1328 0.8134; F 0.3083 0.0764 0.6766; F 0.4412 0.9680 0.7180; F 0.5582 0.4493 0.9002; F 0.6811 0.6504 0.9897; F 0.7609 0.4980 0.0066; F 0.3797 0.8927 0.9375; F 0.4121 0.7073 0.9097; F 0.3242 0.7811 0.0279; F 0.2069 0.3042 0.8156; F 0.9606 0.3001 0.8385; F 0.9831 0.1739 0.7166; F 0.4910 0.7313 0.6784; F 0.5357 0.5529 0.6662; F 0.4213 0.5771 0.5528; O 0.0858 0.3615 0.4653; O 0.8162 0.3947 0.5471; O 0.8444 0.7850 0.7870; O 0.1152 0.8203 0.6957; O 0.7744 0.5536 0.8110; O 0.1329 0.6990 0.8130; O 0.9470 0.4229 0.7248; O 0.1419 0.5739 0.6293; C 0.8807 0.2047 0.5140; C 0.0938 0.9804 0.8186; C 0.0048 0.6427 0.9303; C 0.2314 0.4604 0.7116; C 0.0211 0.2514 0.4780; C 0.7886 0.2787 0.5452; C 0.9328 0.9053 0.8266; C 0.1704 0.9330 0.7526; C 0.8357 0.5791 0.8886; C 0.1353 0.6971 0.8911; C 0.0767 0.4016 0.7356; C 0.2521 0.5397 0.6602; C 0.1225 0.1668 0.4558; C 0.6315 0.2122 0.5797; C 0.8412 0.9711 0.8885; C 0.3377 0.0289 0.7408; C 0.7060 0.5420 0.9465; C 0.3148 0.7703 0.9433; C 0.0579 0.2942 0.7776; C 0.4265 0.6003 0.6385; H 0.8415 0.1067 0.5187; H 0.1566 0.0811 0.8609; H 0.0338 0.6545 0.9983; H 0.3365 0.4395 0.7321"}, "gas": {"Bi2Ni(hfac)8": {"search": "The learned potential OrbMol-v2 relaxed 40 shaken starts, with any groups turned, and no other isomer tried. DFT relaxed the shape that it has in the crystal's start, and the potential's lowest. They ended within 0.3 kJ/mol.", "ligand_atoms_at_bonding_distance": "Ni has 6 O; Bi has 6 O (×2)", "dipole_D_in_r²SCAN": 0.0, "structure_Å": "Bi -0.667 -2.547 2.258; Bi 0.667 2.547 -2.258; Ni 0.000 0.000 0.000; F -1.707 -3.619 -2.761; F -1.775 -4.173 -0.635; F -3.595 -3.472 -1.641; F -2.823 2.762 -2.311; F -3.888 1.132 -3.330; F -4.450 1.700 -1.283; F 2.823 -2.762 2.311; F 3.888 -1.132 3.330; F 4.450 -1.700 1.283; F 1.775 4.173 0.635; F 3.595 3.472 1.641; F 1.707 3.619 2.761; F -2.521 -6.622 4.183; F -2.480 -7.316 2.096; F -4.394 -6.808 3.046; F -5.200 -1.547 0.268; F -5.303 -1.096 2.417; F -6.330 -2.865 1.611; F 2.101 -5.509 5.087; F 0.445 -5.969 6.455; F 1.761 -4.252 6.857; F -4.159 -2.358 5.663; F -2.812 -0.715 6.233; F -2.871 -2.555 7.432; F 2.521 6.622 -4.183; F 2.480 7.316 -2.096; F 4.394 6.808 -3.046; F 5.303 1.096 -2.417; F 6.330 2.865 -1.611; F 5.200 1.547 -0.268; F -2.101 5.509 -5.087; F -0.445 5.969 -6.455; F -1.761 4.252 -6.857; F 4.159 2.358 -5.663; F 2.812 0.715 -6.233; F 2.871 2.555 -7.432; F 1.407 -0.727 6.345; F 2.291 0.931 5.200; F 0.476 1.260 6.400; F -1.407 0.727 -6.345; F -2.291 -0.931 -5.200; F -0.476 -1.260 -6.400; F -3.303 1.351 1.490; F -2.896 2.464 3.339; F -1.692 2.848 1.544; F 2.896 -2.464 -3.339; F 1.692 -2.848 -1.544; F 3.303 -1.351 -1.490; O -0.812 -1.738 -0.494; O -1.412 1.061 -0.920; O 1.412 -1.061 0.920; O 0.812 1.738 0.494; O -1.657 -4.681 2.384; O -2.865 -2.243 1.466; O 0.499 -3.864 3.856; O -1.964 -2.205 4.046; O 1.657 4.681 -2.384; O 2.865 2.243 -1.466; O -0.499 3.864 -3.856; O 1.964 2.205 -4.046; O 0.635 -1.099 3.809; O -0.635 1.099 -3.809; O -1.095 -0.143 1.805; O 1.095 0.143 -1.805; C -2.667 -0.823 -1.723; C 2.667 0.823 1.723; C -4.010 -4.201 2.260; C -0.878 -3.487 5.791; C 4.010 4.201 -2.260; C 0.878 3.487 -5.791; C -0.729 0.873 3.935; C 0.729 -0.873 -3.935; C -1.873 -1.843 -1.197; C -2.391 0.536 -1.543; C 2.391 -0.536 1.543; C 1.873 1.843 1.197; C -2.883 -4.998 2.491; C -3.914 -2.901 1.758; C 0.202 -4.039 5.064; C -1.830 -2.640 5.252; C 2.883 4.998 -2.491; C 3.914 2.901 -1.758; C -0.202 4.039 -5.064; C 1.830 2.640 -5.252; C 0.282 -0.020 4.356; C -0.282 0.020 -4.356; C -1.320 0.774 2.685; C 1.320 -0.774 -2.685; C -2.252 -3.294 -1.553; C -3.397 1.548 -2.133; C 3.397 -1.548 2.133; C 2.252 3.294 1.553; C -3.084 -6.457 2.953; C -5.211 -2.103 1.506; C 1.151 -4.963 5.865; C -2.931 -2.071 6.166; C 3.084 6.457 -2.953; C 5.211 2.103 -1.506; C -1.151 4.963 -5.865; C 2.931 2.071 -6.166; C 1.116 0.366 5.601; C -1.116 -0.366 -5.601; C -2.319 1.871 2.260; C 2.319 -1.871 -2.260; H -3.548 -1.099 -2.300; H 3.548 1.099 2.300; H -4.996 -4.625 2.432; H -0.965 -3.743 6.845; H 4.996 4.625 -2.432; H 0.965 3.743 -6.845; H -1.003 1.702 4.584; H 1.003 -1.702 -4.584"}}}, "run_times": ["r²SCAN single point on a molecule, to choose its spin, in VASP, 2 runs (115 atoms): 1,104 to 2,288 s each on 32 vCPUs (AMD EPYC, Intel Xeon).", "rev-vdW-DF2 relaxation of a crystal and its cell in VASP (115 atoms): 5,012 s on 16 vCPUs (AMD EPYC).", "single points on a crystal, up to r²SCAN+rVV10, in VASP (115 atoms): 2,855 s on 16 vCPUs (AMD EPYC).", "single points on a crystal, up to PBE0, in VASP (115 atoms): 28,736 s on 32 vCPUs (Intel Xeon).", "rev-vdW-DF2 single point on a molecule in its crystal's shape, in VASP (115 atoms): 15,344 s on 32 vCPUs (Intel Xeon).", "a search of a molecule's shapes, with the learned potential OrbMol-v2 (115 atoms): 1,633 s on 8 vCPUs (AMD EPYC).", "rev-vdW-DF2 relaxation of a molecule in VASP, 2 runs (115 atoms): 23,653 to 31,203 s each on 32 vCPUs (AMD EPYC).", "single points on a molecule, up to r²SCAN+rVV10, in VASP (115 atoms): 14,055 s on 32 vCPUs (Intel Xeon).", "single points in VASP, with no result as it passed its time limit: 54,004 s on 32 vCPUs (Intel Xeon).", "single points on a molecule, up to PBE0, in VASP (115 atoms): 36,266 s on 60 vCPUs (Intel Xeon)."]}